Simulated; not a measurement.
{"formula": "Ba5Ag4In", "space_group": "P4/mmm", "property": "optical response and colour of a metal", "method": {"name": "r²SCAN", "program": "dft", "known_error": "In our tests on 21 metals, its reflectance near 633 nm missed the measured one by 4 percentage points in the median, but by 19 to 28 in copper, TiN and AuAl₂, and in an earlier test by 38 in VN."}, "notes": ["The spectrum is that of independent particles, without local fields or spin–orbit coupling. The free electrons' damping isn't calculated, but taken as 0.1 eV. The transitions between bands are smeared by 0.1 eV, and their lifetimes, which would smooth peaks and dips, are left out.", "A reflectance is a flat surface's at normal incidence, and the colour is that of its mirror reflection in daylight. They and ε are means over polarisations. The film is free-standing and has that mean ε, and the sunlight is AM1.5G. The sphere is far smaller than the wavelength, and a value for a range is a mean over photon energy. The dip is the lowest clear local minimum from 390 to 750 nm, and its place is only rough.", "r²SCAN puts the filled d bands of Ag too high, so any transitions from them begin too low, in a true metal by some tenths of an eV.", "The lowest plasmon is taken as the first energy at which ε₁ rises through zero with an ε₂ under 2, or under 5 if that zero is sharp. The strongest peak of energy loss can lie far higher."], "values": {"unscreened_plasma_energy_of_free_electrons_eV": 3.54, "least_unscreened_plasma_energy_over_polarisations_eV": 2.83, "polarisation_of_plasmon_and_onset": "across c", "lowest_plasmon_eV": 6.67, "interband_onset_eV": null, "reflectance_percent": {"450 nm": 55, "550 nm": 37, "633 nm": 31, "650 nm": 34}, "permittivity_at_633_nm": {"ε1": 1.2, "ε2": 6.1}, "dip_in_reflectance": {"wavelength_nm": 610, "reflectance_percent": 30}, "interband_ε2": {"0.5 eV": 44, "0.75 eV": 19, "1 eV": 11, "1.25 eV": 11, "1.5 eV": 8.7, "2 eV": 6.1, "3 eV": 6.8, "5 eV": 4.5}, "colour_CIELAB": {"L*": 67, "a*": -1, "b*": -18, "C*": 18}, "sunlight_absorbed_by_an_opaque_piece_percent": 46, "daylight_through_a_10_nm_film_percent": 42, "width_of_hyperbolic_range_eV": 0.0, "absorption_of_a_small_sphere_in_water_um2_per_um3": {"400 to 700 nm": 24, "700 to 1350 nm": 14}, "mean_interband_ε2_from_800_to_2500_nm": 16}, "structure": {"cell": {"a": 4.098, "c": 20.78}, "sites": [["Ba", "1a", 0, 0, 0], ["Ba", "2g", 0, 0, 0.1953], ["Ba", "2g", 0, 0, 0.3929], ["Ag", "2h", 0.5, 0.5, 0.0975], ["Ag", "2h", 0.5, 0.5, 0.2922], ["In", "1d", 0.5, 0.5, 0.5]], "relaxed_in": "r²SCAN", "starting_structure": "a calculated one from the Alexandria database"}, "ground_state": {"method": "r²SCAN", "program": "dft", "energy_above_hull_meV_per_atom": 42, "magnetic_order": "none"}, "notes_on_the_results": {"notes": ["The free electrons' plasma energy is 3.54 eV (3.8 across c and 2.8 along c). The plasmon is given for light polarised across c, where the crystal conducts best. That polarisation's ε₁ first rises through zero at 1.85 eV, but with an ε₂ of 5.9 that is too damped to count as a plasmon. The lowest zero that is sharp, or has little loss, is the plasmon at 6.67 eV. By axis, the lowest plasmons are: 6.67 eV (a zero at 1.85 eV is too damped) across c and 6.63 eV (a zero at 1.98 eV is too damped) along c.", "Up to 8 eV, the mean ε₂ of the transitions between bands has local peaks of 14 at 2.6 eV, 4.6 at 5.0 eV and 2.2 at 7.0 eV. For light polarised across c, the ε₂ of the transitions between bands is already over 1 at 0.3 eV, the lowest energy that is looked at, so no onset is given. A clear window, in which it stays under 1 just above the plasmon, is looked for only where the plasmon lies under 5 eV.", "At 633 nm, by axis, ε is 2.1 + 6.1i across c and −0.65 + 6.1i along c. Depending on the polarisation, it reflects 28% across c and 37% along c, a contrast of 8 points by the unrounded values.", "Between 0.5 and 5 eV, a small sphere of it in water absorbs with its most prominent peak at 3.98 eV, where its cross-section for each volume is 87 μm² per μm³ and ε is −1.4 + 3.5i. The sphere's plasmon needs ε₁ near −3.5 and a small ε₂.", "From 4.45 eV to 4.60 eV, ε₁ is negative for one polarisation and positive for another, and that is the widest of several such stretches. But to count as hyperbolic it has to be larger in size than ε₂ in both, and no such range is 0.05 eV wide. Within that stretch it comes nearest at 4.53 eV, where ε is −0.18 + 3.4i across c and 0.19 + 3.6i along c."]}, "run_times": {"this_property": ["r²SCAN single point with independent-particle optics (10 atoms, 256 k-points, 128-point k-mesh for the optics, 191 bands, k·p interpolation between the k-points): 2.5 min on 4 vCPUs (AMD EPYC)."]}}